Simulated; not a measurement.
{"formula": "MoCl5", "space_group": "P-1", "property": "band gap", "method": {"name": "HSE06, without phonons or spin–orbit coupling", "program": "dft", "known_error": "In our one test on a magnet of a 4d or 5d metal HSE06's gap was about 2 eV wider than the measured one, and in 44 magnetic insulators of 3d metals it missed by 0.7 eV on average."}, "notes": ["The least direct gap is taken within one spin.", "HSE06's band edges were sought on its k-mesh, at points where the ground state's bands lie at or near their edges, and where its own levels pointed to a narrower gap. So a place that symmetry doesn't fix is usually taken from those bands, and is only rough.", "An atomic sphere holds only a third to three quarters of a 4d or 5d ion's spin.", "Coordinates of k are in the reciprocal axes of the conventional cell.", "The remaining notes are on the crystal's structure and ground state.", "r²SCAN+U+rVV10 can choose the wrong magnetic order, or give one to a crystal that really has none."], "caution": "The crystal's structure or ground state is in some doubt; see the notes after the results.", "values": {"band_gap_eV": 1.28, "gap_type": "indirect", "valence_top_at": "near k = (0.21, 0.3, 0.07)", "conduction_bottom_at": "near k = (0.02, 0.12, 0.27)", "least_direct_gap_eV": 1.34, "least_direct_gap_at": "near k = (0.17, 0.23, 0.2)", "sizes_of_the_largest_moments_within_atomic_spheres_μB": {"Mo": 0.67}}, "structure": {"cell": {"a": 6.039, "b": 6.549, "c": 8.998, "alpha": 108.37, "beta": 90.77, "gamma": 115.96}, "sites": [["Mo", "2i", 0.1035, 0.2133, 0.2168], ["Cl", "2i", 0.0631, 0.8079, 0.5603], ["Cl", "2i", 0.1283, 0.6291, 0.8568], ["Cl", "2i", 0.2547, 0.1957, 0.9549], ["Cl", "2i", 0.301, 0.9953, 0.2385], ["Cl", "2i", 0.4398, 0.5807, 0.3429]], "relaxed_in": "r²SCAN+U+rVV10 (U = 2.7 eV on Mo)", "starting_structure": "a measured one from the Crystallography Open Database"}, "ground_state": {"method": "r²SCAN+U+rVV10", "program": "dft", "energy_above_hull_meV_per_atom": 0, "band_gap_eV": 0.74, "magnetic_order": "ferromagnetic", "kind_of_order_is_decided_in_this_method": false}, "notes_on_the_results": {"notes": ["Both edges belong to the majority spin.", "The remaining notes are on the crystal's structure and ground state.", "The magnetic order is undecided, since the lowest states are too close to rank with confidence.", "The gap depends on the order: in r²SCAN+U+rVV10 and on the same k-points, another state, with opposed spins and no net moment, has a gap that is 0.21 eV wider.", "A U works against bonds between atoms of Mo or W, and favours moments in their place. In this crystal, atoms of Mo or W have moments, and their polyhedra share edges or faces. Not all such neighbours really bond. But if these do, their moments, their couplings and the gap may be false, and a form with shorter bonds may be more stable.", "The gap in r²SCAN+U+rVV10 may be too narrow, but a U on Mo or W can also open a gap in a crystal that is really a metal."]}, "run_times": {"this_property": ["HSE06 single point with band energies (12 atoms, 24 k-points, bands at 7 k-points, spin-polarised): 40 s on 16 vCPUs (AMD EPYC)."]}}